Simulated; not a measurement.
{"material": "amorphous Si₆₆Ca₃₄ oxynitride with 7% N", "nominal_atomic_percent": {"Ca": 13.06, "N": 4.31, "O": 57.28, "Si": 25.35}, "how_its_cells_were_made": "The learned potential PET-MAD-S 1.6 cooled 6 melts of about 100 atoms (starting temperature 3600 to 4100 K) at 79 to 91 K/ps, with its pressure corrected to DFT's, to 45% of their starting temperature, and then to 300 K in a few ps. VASP, in r²SCAN+rVV10 without spin, then relaxed each glass's atoms and volume at 0 K. Springs kept the hot anions from pairing. So fast a quench leaves more disorder than a real glass has, and the composition may really crystallise or unmix.", "cell": "Number 6 of 6. One cell's values scatter about the glass's.", "atoms_in_the_cell": {"Ca": 13, "N": 4, "O": 57, "Si": 25}, "structure": {"method": "A learned potential's quench, last relaxed in r²SCAN+rVV10 by our DFT code.", "cubic_cell_side_angstrom": 11.076, "positions_angstrom": {"Ca": [[11.06, 5.56, 6.71], [3.16, 10.37, 5.06], [6.82, 4.03, 10.96], [3.86, 5.46, 8.0], [5.48, 1.74, 4.28], [9.93, 6.84, 3.24], [1.83, 1.97, 6.57], [8.33, 3.76, 3.2], [0.45, 7.79, 10.15], [10.38, 9.78, 6.95], [7.81, 7.36, 9.0], [9.14, 0.38, 3.38], [2.97, 8.17, 1.88]], "N": [[6.49, 8.3, 2.98], [10.91, 2.17, 2.54], [5.28, 7.63, 8.34], [7.04, 10.72, 1.9]], "O": [[3.4, 5.68, 1.36], [5.65, 8.31, 5.69], [5.01, 1.44, 1.92], [9.32, 5.06, 4.94], [8.85, 2.19, 7.04], [8.95, 10.95, 5.61], [10.81, 3.33, 8.36], [5.88, 6.17, 1.04], [5.28, 10.6, 4.05], [9.53, 1.2, 9.4], [1.69, 4.11, 5.8], [7.48, 8.18, 0.6], [7.9, 1.89, 4.48], [7.45, 9.05, 7.6], [4.92, 10.12, 7.13], [0.6, 3.0, 10.88], [2.02, 4.47, 8.88], [1.01, 8.85, 1.05], [3.98, 7.47, 10.78], [9.46, 9.45, 1.88], [0.3, 10.68, 2.9], [8.89, 6.19, 7.33], [8.3, 5.54, 10.44], [2.59, 7.18, 6.43], [1.66, 9.64, 6.68], [6.57, 1.07, 6.52], [10.91, 5.35, 10.05], [3.49, 0.86, 10.83], [0.35, 7.18, 4.94], [4.26, 4.55, 5.69], [2.52, 8.55, 4.01], [4.02, 1.29, 6.08], [4.78, 1.18, 8.57], [4.49, 9.65, 1.67], [10.19, 6.89, 0.84], [4.85, 4.98, 10.1], [1.18, 4.47, 1.87], [9.78, 4.23, 1.16], [0.46, 7.55, 7.88], [3.34, 3.15, 0.95], [6.11, 0.98, 10.7], [0.08, 0.89, 7.38], [5.5, 6.28, 4.18], [2.56, 6.0, 4.12], [2.67, 8.38, 8.87], [8.0, 6.07, 2.4], [7.93, 7.2, 5.01], [10.34, 9.6, 9.24], [1.58, 1.07, 4.59], [4.73, 9.86, 9.86], [8.36, 10.39, 10.7], [3.18, 3.72, 3.44], [6.81, 5.07, 6.11], [7.42, 2.41, 1.41], [6.11, 3.8, 3.84], [2.37, 0.99, 2.13], [10.78, 11.07, 0.32]], "Si": [[6.98, 7.12, 1.8], [8.05, 9.65, 1.0], [5.68, 9.84, 2.7], [4.24, 8.38, 9.41], [8.11, 1.21, 5.94], [1.04, 1.11, 3.1], [2.77, 4.28, 1.94], [11.04, 9.96, 1.48], [3.52, 1.56, 1.2], [1.95, 7.33, 4.86], [8.28, 5.83, 5.9], [0.08, 3.32, 1.36], [0.66, 4.0, 9.57], [6.49, 1.13, 1.2], [5.71, 4.87, 4.92], [2.83, 4.56, 4.81], [4.78, 0.38, 9.98], [9.71, 5.55, 0.13], [5.93, 8.79, 7.22], [6.42, 7.58, 4.51], [1.83, 8.26, 7.45], [9.81, 10.84, 10.09], [4.52, 6.01, 0.18], [5.11, 0.65, 7.08], [10.1, 1.88, 8.03]]}}, "density": {"method": "The volume that VASP's r²SCAN+rVV10 gave after the learned potential's quench.", "known_error": "It was 4% from the measured density (root mean square) in 45 oxide glasses and dense films.", "g_per_cm3": 2.68}, "thermal_conductivity": {"method": "Calculated by the harmonic theory of Allen and Feldman, in r²SCAN+rVV10 without spin, by our plane-wave PAW DFT code. That relaxed the cell's atoms again at its volume, to 0.003 eV/Å, and found its force constants by perturbation theory, at 500 eV and Γ. They were interpolated to 4×4×4 wavevectors, with the long-ranged forces of the Born charges. A mode's diffusivity sums its couplings to the others by the heat flux, and we gave that sum's delta function a Gaussian's standard deviation of 1.4 meV, which is four spacings of the lower half of the modes. The modes have Bose–Einstein statistics, and the structure is frozen at every temperature. Anharmonicity, the long free paths of sound waves, any electrons' heat and a film's interfaces are left out.", "known_error": "It usually reads low, and it failed its check on films. For about 55 bulk oxide glasses at room temperature, it gave a median 0.8 of the measured value, and 0.65 to 1.1 for eight in ten. About a quarter of those were measured as diffusivities, which we multiplied by our own heat capacities. For 19 oxide and nitride films the median was 0.8 too, but that range was 0.5 to 1.6, and it predicted the changes between one laboratory's films no better than assuming none. In–Zn and In–Ga–Zn oxides read 0.45 to 0.75, and no oxide of Hf or Zr could be checked. Other temperatures are nearly unchecked, and the cold values can be much lower still, as Si₃N₄'s was at 100 K.", "at_300_k_w_per_m_k": 0.809, "along_x_y_and_z_at_300_k_w_per_m_k": [0.789, 0.775, 0.861], "by_temperature_w_per_m_k": {"100 K": 0.431, "150 K": 0.585, "200 K": 0.686, "250 K": 0.757, "300 K": 0.809, "400 K": 0.879, "500 K": 0.923, "600 K": 0.951}}, "dielectric_response": {"method": "Perturbation theory in r²SCAN+rVV10 by our DFT code, on a shifted 2×2×2 mesh, with the ions' part from the harmonic modes at Γ. One soft mode can dominate that part in a cell.", "known_error": "These weren't themselves checked against measurements. In 356 oxide cells both constants were a median 2% above those of a method in VASP, whose static constant erred by about 25% against measured oxides. That one was 1.6 to 1.8 times too high for five of nine films with much La or Zr, and only 0.4 to 0.6 of the four highest measured constants, those of Nb₂O₅, SrTa₂O₆, LaLuO₃ and a bismuth borate.", "electronic_dielectric_constant": 2.61, "static_dielectric_constant": 7.79, "mean_born_charges_e": {"Ca": 2.37, "N": -2.05, "O": -1.75, "Si": 3.08}}, "run_times": ["r²SCAN+rVV10 relaxation, perturbation theory with a field and Allen–Feldman sums in our DFT code (99 atoms): 460 s on 16 vCPUs (AMD EPYC)."]}